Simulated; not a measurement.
{"formula": "CePt2", "space_group": "Fd-3m", "property": "a calculation that gave no result", "of": "relaxed structure and ground state", "method": {"name": "optB86b-vdW", "program": "VASP 6.6.1", "in_general": "The crystal is relaxed with density functional theory in VASP, a plane-wave PAW code, using optB86b-vdW, a nonlocal van der Waals functional, with spin. DFT starts from a learned potential's guess (PET-MAD or PET-OMat) where that lies near the starting structure, and from the starting structure too where the guess goes far. A few collinear magnetic orders are tried wherever a moment survives, and the relaxation keeps the starting symmetry unless such an order lowers it. All this is at 0 K, for perfectly ordered crystals, without zero-point energy, spin–orbit coupling or a Hubbard U. VASP gives the energies, forces and stresses, and our own optimiser moves the atoms and the cell, with the stress corrected for the finite cutoff."}, "notes": ["Its times may leave out other runs that it had begun."], "structure": {"relaxed_in": null, "starting_structure": "a calculated one from the Materials Project", "before_relaxation": {"space_group": "Fd-3m", "origin_choice": 2, "cell": {"a": 7.762}, "sites": [["Ce", "8a", 0.125, 0.125, 0.125], ["Pt", "16d", 0.5, 0.5, 0.5]]}}, "notes_on_the_results": {"notes": ["The electrons settled in another state when the bands were calculated."]}, "run_times": {"this_calculation": ["VASP, optB86b-vdW single point, 11 runs: from 1.7 min (6 atoms, 4×4×4 k-mesh, spin-polarised, light settings) to 42 min (12 atoms, 256 k-points, spin-polarised) on 16 vCPUs, summing to 1.9 h.", "The learned potential PET-OMat, finite-difference Hessian to precondition DFT's relaxation, 3 runs: from 7 s (6 atoms) to 15 s (12 atoms) on 4 vCPUs, summing to 32 s.", "VASP, optB86b-vdW relaxation, 3 runs: from 3.1 min (6 atoms, 6×6×6 k-mesh, 3 steps) to 34 min (12 atoms, 108 k-points, spin-polarised, 3 steps) on 16 vCPUs, summing to 42 min.", "VASP, optB86b-vdW single point with band energies, 3 runs (12 atoms, 256 k-points, bands at 68 k-points, spin-polarised): 34 to 58 min each on 16 vCPUs (AMD EPYC), summing to 2.1 h.", "Together these used 75 vCPU-hours."]}}